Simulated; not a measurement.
{"formula": "Hg3(BO3)2", "space_group": "R-3c", "property": "Bader charges", "method": {"name": "r²SCAN+rVV10, with Bader's analysis of the density", "program": "our DFT code", "known_error": "In our tests on over 100 crystals, our DFT code's and VASP's mean charges of an element differed by 0.01 e in the median, and by about 0.3 e at most, in perchlorates, where our DFT code's match a calculation with all the electrons."}, "notes": ["A Bader charge is not an oxidation state: in a salt it's usually smaller, and in an alloy it also counts how the atoms share the space.", "Our own script averages the atoms' charges, and gives any maximum of the density on a bond between two like atoms of a non-metal or metalloid to those atoms.", "The values leave out spin–orbit coupling.", "The remaining notes are on the crystal's structure and ground state.", "The gap in r²SCAN+rVV10 is typically 20 to 30% too narrow, by our tests."], "caution": "The crystal's structure or ground state is in some doubt; see the notes after the results.", "structure": {"cell": {"a": 8.983, "c": 12.519}, "sites": [["Hg", "18e", 0.358, 0, 0.25], ["B", "12c", 0, 0, 0.1149], ["O", "36f", 0.0768, 0.1761, 0.3855]], "relaxed_in": "r²SCAN+rVV10", "starting_structure": "a measured one from the Crystallography Open Database"}, "values": {"mean_charges_e": {"Hg": 1.08, "B": 2.4, "O": -1.34}, "mean_basin_volumes_Å3": {"Hg": 20.2, "B": 1.6, "O": 13.7}}, "ground_state": {"method": "r²SCAN+rVV10", "program": "our DFT code", "energy_above_hull_meV_per_atom": 0, "magnetic_order": "none"}, "notes_on_the_results": {"notes": ["The remaining notes are on the crystal's structure and ground state.", "Learned potentials relaxed some other structures of this formula and put them higher, and DFT didn't calculate them, so one may still be lower."]}, "run_times": {"this_property": ["Our DFT code, r²SCAN+rVV10 single point with Bader charges (22 atoms, 175 k-points): 14 s on 16 vCPUs (AMD EPYC)."]}}